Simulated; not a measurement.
{"formula": "Sc2CoAl4Si2", "space_group": "I4/mmm", "property": "plasma frequency and Fermi velocity", "method": {"name": "r²SCAN", "program": "The DFT code and BoltzTraP2 26.3.1", "known_error": "In our tests on 28 metals, its plasma frequencies missed the measured ones by 13% in the median and were mostly too high, most of all in the magnets Fe and FeSn, at 1.7 and 2.6 times the measured."}, "notes": ["BoltzTraP2 interpolated the bands from 918 irreducible k-points. The sums over the Fermi surface are at 300 K, without spin–orbit coupling. The plasma frequency is Drude's, unscreened. All electrons are taken to have one mean free path λ, which isn't calculated. Correlations that make electrons heavier are left out."], "values": {"plasma_frequency_eV": 3.02, "rms_fermi_velocity_1e5_m_per_s": 4.96, "resistivity_times_mean_free_path_1e-16_ohm_m2": 27.6, "lowest_plasma_frequency_eV": 2.0, "highest_plasma_frequency_eV": 3.42, "resistivity_times_mean_free_path_along_best_axis_1e-16_ohm_m2": 21.5, "resistivity_times_mean_free_path_along_worst_axis_1e-16_ohm_m2": 63.7}, "structure": {"cell": {"a": 3.982, "c": 18.627}, "sites": [["Sc", "4e", 0, 0, 0.1857], ["Co", "2a", 0, 0, 0], ["Al", "8g", 0, 0.5, 0.0694], ["Si", "4e", 0, 0, 0.333]], "relaxed_in": "r²SCAN", "starting_structure": "a calculated one, made by putting other elements into a structure from the Materials Project or the Crystallography Open Database and relaxing it with the learned potential PET-OMat"}, "ground_state": {"method": "r²SCAN", "program": "dft", "energy_above_hull_meV_per_atom": 0, "magnetic_order": "none"}, "notes_on_the_results": {"notes": ["The plasma frequency is 3.42 eV in the ab plane and 2.00 along c, with a root mean square of 3.02. On their own k-mesh, these sums have 0.23 states per eV and atom at the Fermi level.", "The resistivity times λ is 21.5 × 10⁻¹⁶ Ω m² in the ab plane and 63.7 along c, with a harmonic mean of 27.6."]}, "run_times": {"this_property": ["r²SCAN single point with band energies (9 atoms, 400 k-points, bands at 60 k-points): 14 s on 4 vCPUs (AMD EPYC).", "r²SCAN single point with band energies, 6 runs (9 atoms, 400 k-points): from 11 s (bands at 157 k-points) to 14 s (bands at 918 k-points) on 16 vCPUs (AMD EPYC), summing to 71 s.", "BoltzTraP2, band interpolation and Boltzmann transport, 4 runs (9 atoms, 4 bands): from 4 s (335 irreducible k-points) to 13 s (918 irreducible k-points) on 4 vCPUs (Intel Xeon), summing to 27 s.", "Together these used 22 vCPU-minutes."]}}